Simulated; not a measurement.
{"formula": "SrO3", "space_group": "Aea2", "property": "point defect", "of": {"defect": "O vacancy", "site": ["O", "4a", 0, 0, 0.4729]}, "method": {"name": "HSE06 supercell at one k-point, with the atoms held where r²SCAN left them after a search in PBEsol, and corrected for its size", "program": "VASP 6.6.1, with our DFT code for the band gap and the permittivities, and pydefect 0.10.1 for the correction", "known_error": "Seven anion vacancies' levels were 0.5 eV from measured ones on average."}, "notes": ["Only the nearest neighbours are listed, so longer bonds may be left out.", "The remaining notes are on the crystal's structure and ground state.", "The gap in r²SCAN is typically 20 to 30% too narrow, by our tests."], "caution": "Some of these results are doubtful; see the notes after them.", "values": {"host_band_gap_eV": 4.48, "stable_charges": null, "transition_levels": [{"charges": "0/-2", "above_valence_band_eV": null, "below_conduction_band_eV": null}]}, "structure": {"cell": {"a": 5.862, "b": 6.533, "c": 5.952}, "sites": [["Sr", "4a", 0, 0, 0], ["O", "4a", 0, 0, 0.4729], ["O", "8b", 0.1199, 0.1432, 0.6168]], "relaxed_in": "r²SCAN", "starting_structure": "a calculated one, made by putting other elements into a structure from the Materials Project or the Crystallography Open Database and relaxing it with the learned potential PET-OMat"}, "ground_state": {"method": "r²SCAN", "program": "our DFT code", "energy_above_hull_meV_per_atom": 71, "magnetic_order": "none"}, "notes_on_the_results": {"notes": ["From another starting structure this defect rearranged the whole cell, so a lower form exists, its energies are upper limits, and its levels may be wrong.", "Charges from +2 to −2 were calculated, in a supercell of 64 atoms whose images lie 10.6 Å apart. There, at one mean-value k-point, away from Γ, VASP relaxed 16 defect structures with PBEsol, and then, with r²SCAN, the best at each charge that the defect held. A relaxation stops, often at its first step in the second functional, once it is predicted to gain under 4 meV more in the first or 8 meV in the second, and that gain is counted. One that runs out of steps may have up to 50 meV left. The size correction (after Kumagai and Oba) uses a static permittivity of 6.2 to 13.3 by axis. Of two sites it is on the one that is lowest at a charge of 0, by 0.00 eV in PBEsol. Its other charges were started only there, and on another site its levels may differ.", "VASP then ran HSE06 on three of the defect's structures and on the perfect cell, with the atoms held. Those are the states that were stable in r²SCAN or might become so, and the hybrid hasn't tested any other charge. The valence-band top is the perfect cell's highest level, moved by r²SCAN's step from its k-point to the true top, and the gap of 4.5 eV is HSE06's by our DFT code.", "The study in r²SCAN has these doubts. At a charge of −2, but for the move of the conduction-band bottom to HSE06's, electrons are bound hardly more deeply than in the perfect crystal, if at all, and may lie on the host. So that charge isn't counted. Whether a charge more negative than 0 is stable isn't known, since that turns on an energy that this method can't give. The hybrid ran only on its structures, so a level beside a charge of −2 isn't settled here either.", "As the Fermi level rises through the gap, the defect's charge seems to go from 0 to −2. (0/−2) isn't settled, and came out 1.96 eV above the valence-band top and 2.52 eV below the conduction-band bottom. It takes more than one electron at once (negative U), and there the charge −1 lies 0.25 eV higher. No positive state was found to be stable in the gap.", "Counting from the valence-band top, the study from r²SCAN's energies, in the same gap, has (0/−2) at 1.78 eV. Not all of that study's levels are settled.", "At a charge of 0, its 2 nearest O (at first 1.45 Å away) move about 0.45 Å inwards, and two O have formed a bond of 1.52 Å. At a charge of −2, one O atom nearby moves 1.1 Å, and then has 4 Sr at 2.34 to 2.40 Å and 1 O at 2.85 Å, while 2 other O atoms move 0.6 to 1.0 Å, and two O have formed a bond of 1.52 Å.", "At a charge of −2, HSE06 leaves a force of 0.7 eV/Å, net of any in the perfect cell, on an atom, so that state might gain up to some tenths of an eV by relaxing.", "HSE06 often makes so wide a gap too narrow, by a few tenths of an eV or, in the widest, by over 2 eV, so levels may lie further from one edge or both than is given, and one just inside the true gap may be missed.", "The remark that a lower form exists rests on a run at a charge of −4, beyond the charges that were calculated here. So a further charge may be stable, but that doesn't show a lower form at any of these."]}, "run_times": {"this_property": ["Our DFT code, r²SCAN single point (8 atoms, 96 k-points): 3 s on 4 vCPUs (AMD EPYC 9R45).", "Our DFT code, HSE06 single point (8 atoms, 108 k-points): 20 s on 16 vCPUs (AMD EPYC).", "Our DFT code, r²SCAN single point with band energies (8 atoms, 245 k-points, bands at 4 k-points): 8 s on 4 vCPUs (Intel Xeon 6975P-C).", "Our DFT code, r²SCAN DFPT Γ-point phonons, permittivity and Born charges with their ground state (8 atoms, 128 k-points, further k-points of its own for the field's response): 54 s on 4 vCPUs (Intel Xeon 6975P-C).", "pydefect, finite-size charge corrections, 16 runs: 2 to 3 s each on 4 vCPUs, summing to 33 s.", "Its runs, timed or not, include those on the perfect crystal, and the semilocal search for the defect's structures."]}}